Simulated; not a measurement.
{"formula": "Sc6Si2Te3Se", "space_group": "C2/m", "property": "relaxed structure and formation energy", "method": {"name": "r²SCAN", "program": "dft", "known_error": "On compounds other than oxides and halides in our tests, it missed measured formation enthalpies by 0.06 eV per atom and volumes by 1.6% on average. Its competing phases and elements may have used any of our builds. Put on one zero, their energies agreed within 0.13 meV per atom in nine of ten, but about one magnetic run in fifty ended in another state."}, "notes": ["A learned potential took the relaxation's first steps, and DFT finished it. No distortion of lower symmetry was looked for, except any that an order of spins or orbitals brings, so the crystal may be unstable against one.", "The values with spin–orbit coupling rest on a further run, with no atom moved. All the others leave it out.", "The hull is built from a list of measured and predicted phases of these elements, in the same method. Most of those were relaxed by a learned potential and then loosely by DFT, which in a few left the potential's cell as it was.", "In our tests the cohesive energies of 22 transition metals missed by 0.4 eV per atom on average, and a compound carries its elements' errors in proportion.", "The states at the Fermi level are averaged over about 0.1 eV.", "A label such as Sc1 counts that element's sites, in the structure's order.", "Our list of phases has no other structure of this formula, so none was compared."], "values": {"formation_energy_eV_per_atom": -1.277, "energy_above_hull_meV_per_atom": 9, "cohesive_energy_eV_per_atom": 4.85, "band_gap_eV": 0.0, "states_at_fermi_level_per_eV_per_atom": 0.41, "unenhanced_sommerfeld_coefficient_mJ_per_K2_per_mol_of_atoms": 0.96, "density_g_per_cm3": 4.74, "volume_Å3_per_atom": 23.02, "magnetic_order": "none", "formation_energy_with_spin_orbit_eV_per_atom": -1.273, "band_gap_with_spin_orbit_eV": 0.0, "states_at_fermi_level_with_spin_orbit_per_eV_per_atom": 0.41, "dimensions_of_bonding": 3, "is_polar": false, "nearest_neighbours_Å": {"Sc–Si": 2.63, "Sc–Se": 2.77, "Sc–Te": 2.94}, "neighbours": {"Sc1": "2 Si at 2.68 Å, 1 Se at 2.81 Å, 3 Te (1 at 2.96 and 2 at 3.00 Å) and 3 Sc (1 at 3.64 and 2 at 3.69 Å)", "Sc2": "3 Si (1 at 2.70 and 2 at 2.72 Å), 3 Te (1 at 2.98 and 2 at 3.01 Å) and 3 Sc (1 at 3.64 and 2 at 3.69 Å)", "Sc3": "1 Si at 2.63 Å, 2 Se at 2.77 Å, 3 Te (2 at 2.94 and 1 at 3.02 Å) and 2 Sc at 3.69 Å", "Si": "6 Sc at 2.63 to 2.72 Å [octahedron, angles 85 to 96°]", "Te1": "6 Sc (4 at 2.94 and 2 at 2.98 Å) [TeSc₆ octahedron, angles 82 to 98°]", "Te2": "6 Sc at 2.96 to 3.02 Å [TeSc₆ octahedron, angles 81 to 97°]", "Se": "6 Sc (4 at 2.77 and 2 at 2.81 Å) [SeSc₆ octahedron, angles 83 to 97°]"}, "shortest_distances_of_other_pairs_Å": {"Si–Si": 3.97}, "lowest_mixture_of_other_formulas": [{"formula": "Sc5Te6", "space_group": "P-3m1", "share_of_atoms": 0.458, "formation_energy_eV_per_atom": -1.433, "structure_is_by_analogy": true}, {"formula": "Sc3SiSe2", "space_group": "C2/c", "share_of_atoms": 0.25, "formation_energy_eV_per_atom": -1.545, "structure_is_from": "Alexandria"}, {"formula": "Sc5Si3", "space_group": "P6_3/mcm", "share_of_atoms": 0.167, "formation_energy_eV_per_atom": -0.81, "structure_is_from": "the Materials Project"}, {"formula": "ScSi", "space_group": "Cmcm", "share_of_atoms": 0.125, "formation_energy_eV_per_atom": -0.87, "structure_is_from": "the Materials Project"}], "energy_above_that_mixture_meV_per_atom": 9}, "structure": {"cell": {"a": 17.638, "b": 3.983, "c": 8.126, "beta": 104.59}, "sites": [["Sc", "4i", 0.1645, 0, 0.6117], ["Sc", "4i", 0.1743, 0, 0.0649], ["Sc", "4i", 0.4867, 0, 0.2579], ["Si", "4i", 0.3326, 0, 0.1658], ["Te", "2a", 0, 0, 0], ["Te", "4i", 0.3368, 0, 0.6643], ["Se", "2c", 0, 0, 0.5]], "relaxed_in": "r²SCAN", "before_relaxation": {"source": "a calculated one from the Alexandria database", "space_group": "C2/m", "cell": {"a": 17.655, "b": 3.977, "c": 8.135, "beta": 104.74}, "sites": [["Sc", "4i", 0.1645, 0, 0.6118], ["Sc", "4i", 0.1741, 0, 0.0645], ["Sc", "4i", 0.4864, 0, 0.2584], ["Si", "4i", 0.3321, 0, 0.1653], ["Te", "2a", 0, 0, 0], ["Te", "4i", 0.337, 0, 0.6647], ["Se", "2c", 0, 0, 0.5]]}}, "notes_on_the_results": {"notes": ["Through its 3 Te and 1 Se, Sc1 shares edges with 5 Sc, and corners with 10 Sc (Sc–Se/Te–Sc 81 to 180°). Through its 3 Te, Sc2 shares edges with 3 Sc, and corners with 9 Sc (Sc–Te–Sc 81 to 180°). Through its 3 Te and 2 Se, Sc3 shares edges with 8 Sc, and corners with 9 Sc (Sc–Se/Te–Sc 82 to 180°). That count leaves out Si.", "The formation energy is relative to hcp Sc (ferromagnetic in r²SCAN, unlike the real metal; the moments lower that metal by about 40 meV per Sc atom), diamond Si, trigonal Te and trigonal Se.", "No lower state came from starting with parallel or opposed spins."]}, "run_times": {"relaxation_and_ground_state": ["The learned potential PET-MAD, first guess at the structure, which DFT may not use (12 atoms): 13 s on 4 vCPUs (AMD EPYC).", "r²SCAN single point, 5 runs (12 atoms): from 12 s (144 k-points, light settings) to 18 s (135 k-points, light settings) on 4 vCPUs (AMD EPYC), summing to 72 s.", "r²SCAN single point, 9 runs: from 9 s (12 atoms, 135 k-points, spin-polarised, light settings) to 46 s (24 atoms, 72 k-points, spin-polarised, light settings) on 16 vCPUs (AMD EPYC), summing to 3.4 min.", "r²SCAN relaxation (12 atoms, 160 k-points, 4 steps): 16 s on 16 vCPUs (AMD EPYC).", "r²SCAN single point with band energies (12 atoms, 160 k-points, bands at 239 k-points): 17 s on 16 vCPUs (AMD EPYC).", "r²SCAN single point with density of states (12 atoms, 80 k-points, 640-point k-mesh for the density of states): 8 s on 16 vCPUs (AMD EPYC).", "r²SCAN+SOC single point with density of states (12 atoms, 80 k-points, 640-point k-mesh for the density of states): 58 s on 16 vCPUs (AMD EPYC).", "Together these used 87 vCPU-minutes."]}}